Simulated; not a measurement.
{"formula": "Ni13Ga5", "space_group": "C2/m", "property": "electric field gradients and quadrupole couplings", "method": {"name": "r²SCAN", "program": "our DFT code", "known_error": "In our tests on 74 crystals, none a known magnet or with a U, 83 quadrupole couplings lay typically 10% from the measured ones, but small ones can be far off, and in four salts with nearly degenerate d orbitals Fe's Mössbauer splittings were mostly 1.6 to 3 times too large."}, "notes": ["The gradients are for atoms at rest. Vzz is the tensor's principal value of largest size. A coupling is the size of eQVzz/h, for the isotope's tabulated quadrupole moment Q (Stone, IAEA, INDC(NDS)-0833, 2021). A site's number counts its element's sites in the structure's order.", "The gradients are those of the magnetic state, whose order, uneven filling of the orbitals or slight distortion can give a site a gradient or an asymmetry that the structure's symmetry forbids. Where it makes a site's atoms differ, the largest is given. An NQR line leaves out the hyperfine field of that order, which would split it."], "caution": "Some of these results are doubtful; see the notes after them.", "structure": {"cell": {"a": 22.616, "b": 3.644, "c": 4.973, "beta": 100.92}, "sites": [["Ni", "2a", 0, 0, 0], ["Ni", "4i", 0.1127, 0, 0.5837], ["Ni", "4i", 0.2192, 0, 0.1079], ["Ni", "4i", 0.2244, 0, 0.6039], ["Ni", "4i", 0.3337, 0, 0.6719], ["Ni", "4i", 0.4418, 0, 0.1987], ["Ni", "4i", 0.4459, 0, 0.7012], ["Ga", "2c", 0, 0, 0.5], ["Ga", "4i", 0.1076, 0, 0.0921], ["Ga", "4i", 0.328, 0, 0.1814]], "relaxed_in": "r²SCAN", "starting_structure": "a guess, made by putting other elements into another crystal's structure, and relaxing or resizing it with learned potentials"}, "values": {"sites": {"Ni1": {"Vzz_1e21_V_per_m2": -2.81, "asymmetry": 0.25, "isotope": "61Ni", "quadrupole_coupling_size_MHz": 11.0, "highest_NQR_line_MHz": 5.57}, "Ni2": {"Vzz_1e21_V_per_m2": 2.8, "asymmetry": 0.59, "isotope": "61Ni", "quadrupole_coupling_size_MHz": 11.0, "highest_NQR_line_MHz": 5.8}, "Ni3": {"Vzz_1e21_V_per_m2": 2.28, "asymmetry": 0.03, "isotope": "61Ni", "quadrupole_coupling_size_MHz": 8.93, "highest_NQR_line_MHz": 4.46}, "Ni4": {"Vzz_1e21_V_per_m2": 0.84, "asymmetry": 0.37, "isotope": "61Ni", "quadrupole_coupling_size_MHz": 3.28, "highest_NQR_line_MHz": 1.68}, "Ni5": {"Vzz_1e21_V_per_m2": 1.83, "asymmetry": 0.26, "isotope": "61Ni", "quadrupole_coupling_size_MHz": 7.18, "highest_NQR_line_MHz": 3.63}, "Ni6": {"Vzz_1e21_V_per_m2": -3.42, "asymmetry": 0.45, "isotope": "61Ni", "quadrupole_coupling_size_MHz": 13.4, "highest_NQR_line_MHz": 6.92}, "Ni7": {"Vzz_1e21_V_per_m2": -2.44, "asymmetry": 0.13, "isotope": "61Ni", "quadrupole_coupling_size_MHz": 9.57, "highest_NQR_line_MHz": 4.8}, "Ga1": {"Vzz_1e21_V_per_m2": 1.05, "asymmetry": 0.78, "Vzz_axis": "at 36° to its shortest bond (to Ni)", "isotope": "69Ga", "quadrupole_coupling_size_MHz": 4.34, "highest_NQR_line_MHz": 2.38}, "Ga2": {"Vzz_1e21_V_per_m2": 2.7, "asymmetry": 0.46, "Vzz_axis": "at 56° to its shortest bond (to Ni)", "isotope": "69Ga", "quadrupole_coupling_size_MHz": 11.2, "highest_NQR_line_MHz": 5.78}, "Ga3": {"Vzz_1e21_V_per_m2": 3.3, "asymmetry": 0.28, "Vzz_axis": "at 41° to its shortest bond (to Ni)", "isotope": "69Ga", "quadrupole_coupling_size_MHz": 13.7, "highest_NQR_line_MHz": 6.92}}}, "ground_state": {"method": "r²SCAN", "program": "our DFT code", "energy_above_hull_meV_per_atom": 29, "magnetic_order": "ferrimagnetic", "kind_of_order_is_decided_in_this_method": false}, "notes_on_the_results": {"notes": ["By Löwdin's projections, Ga1's p orbital along the axis of Vzz holds 0.85 electrons, and the two across it 0.88 each on average; Ga2's p orbital along the axis of Vzz holds 0.81 electrons, and the two across it 0.88 each on average; Ga3's p orbital along the axis of Vzz holds 0.84 electrons, and the two across it 0.92 each on average. These counts move charge from anions to cations, so they compare only between sites with like neighbours, and to about 0.03 electron. In our tests an imbalance of under 0.2 electron followed the gradient poorly.", "The gradient at Ni1, Ni2, Ni3, Ni4, Ni5, Ni6 and Ni7 is less sure than the known error says. In our repeats of gradients over 0.3 × 10²¹ V/m² that passed our other checks, our DFT code's and VASP's sizes differed by over a quarter at 17 of 48 sites of Ni and 12 of 44 of Ir, against 4% of all others.", "At Ni1, Ni2, Ni3, Ni4, Ni5, Ni6 and Ni7, a coarser mesh of k-points may change the gradient by up to a quarter, or by 0.04 × 10²¹ V/m² where it is small.", "The remaining notes are on the crystal's structure and ground state.", "The magnetic order is undecided, since the lowest states are too close to rank with confidence. DFT often gives a metal weak moments that the real one lacks, so this one's may not be real."]}, "run_times": {"this_property": ["Our DFT code, r²SCAN single point with electric field gradients, 2 runs (18 atoms, spin-polarised): 4.6 min (512 k-points) and 9.6 min (1,120 k-points) on 16 vCPUs (Intel Xeon).", "Our DFT code, r²SCAN single point (18 atoms, 512 k-points, spin-polarised): 5.9 min on 16 vCPUs (Intel Xeon).", "Together these used 5.4 vCPU-hours."]}}